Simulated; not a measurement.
{"formula": "AlCl4", "space_group": "C2/m", "property": "spin–orbit splittings at the band edges", "method": {"name": "r²SCAN with spin–orbit coupling", "program": "dft", "known_error": "In our tests on 11 semiconductors with no atom heavier than tellurium, r²SCAN's split-off energies were typically 5% under the measured ones (in Carrier and Wei, arXiv:cond-mat/0403409), while its gaps are usually too narrow, and its spin splittings have had only one test against measurement (Sakano et al., arXiv:1205.3005)."}, "notes": ["The bands, and so the gap, were made self-consistent with spin–orbit coupling, with no atom moved.", "The crystal has an inversion, which with time reversal keeps every level twofold, so no band's spins are split.", "Coordinates of k are in the reciprocal axes of the conventional cell.", "The remaining notes are on the crystal's structure and ground state.", "The gap of a halide in r²SCAN+rVV10 is typically 25 to 35% too narrow, by our tests."], "values": {"r²SCAN_gap_without_the_coupling_eV": 2.87, "r²SCAN_gap_with_the_coupling_eV": 2.86, "valence_top_at": "near k = (0.49, 0.54, 0)", "conduction_bottom_at": "near k = (0.5, 0.05, −0.05)", "valence_spin_splitting_meV": 0, "valence_spin_splitting_coefficient_α_eV_Å": 0, "conduction_spin_splitting_meV": 0, "conduction_spin_splitting_coefficient_α_eV_Å": 0}, "structure": {"cell": {"a": 5.929, "b": 10.241, "c": 8.889, "beta": 100.37}, "sites": [["Al", "4g", 0, 0.1673, 0], ["Cl", "4i", 0.1029, 0, 0.8495], ["Cl", "4i", 0.3381, 0, 0.5157], ["Cl", "8j", 0.1386, 0.3209, 0.8477]], "relaxed_in": "r²SCAN+rVV10", "starting_structure": "a calculated one from the Open Quantum Materials Database"}, "ground_state": {"method": "r²SCAN+rVV10", "program": "dft", "energy_above_hull_meV_per_atom": 33, "magnetic_order": "none"}, "notes_on_the_results": {"notes": ["Without the coupling, neither edge is a threefold level that lies clear of the other bands, so no split-off energy is given."]}, "run_times": {"this_property": ["r²SCAN single point, 2 runs (10 atoms): 6 s (45 k-points) and 15 s (160 k-points) on 4 vCPUs (Intel Xeon).", "r²SCAN single point with band energies, 2 runs (10 atoms, 45 k-points): 8 s (bands at 20 k-points) and 15 s (bands at 66 k-points) on 4 vCPUs (Intel Xeon).", "r²SCAN+SOC single point with band energies (10 atoms, 45 k-points, with a search for the band edges over many further k-points): 7 s on 16 vCPUs (AMD EPYC).", "Together these used 4.8 vCPU-minutes."]}}